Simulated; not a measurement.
{"formula": "CaMgGe", "space_group": "P-62m", "property": "elastic stiffness", "method": {"name": "r²SCAN, from the stresses under strains of about 2% with the atoms relaxed, at 0 K", "program": "dft", "known_error": "In our tests of r²SCAN on semiconductors and insulators without moments, the bulk modulus was typically 6% from the measured one (167 crystals), and the shear modulus 4%, mostly too high (57). The strained cells have tetrahedra with Blöchl's correction."}, "notes": ["The constants are the independent ones, in Voigt's notation, with x along a and y in the plane of a and b.", "The first three moduli are a polycrystal's, as Hill's means of Reuss's and Voigt's bounds, and they give the sound speeds and the Debye temperature. The hydrostatic bulk modulus is a single crystal's, in the limit of zero pressure. The minimum conductivity is Cahill's estimate of what vibrations alone would carry in the same solid fully disordered, at high temperature, and isn't the crystal's.", "An elastically stable crystal can still have unstable vibrations."], "caution": "The crystal's structure or ground state is in some doubt; see the notes after the results.", "values": {"bulk_modulus_GPa": 51.4, "shear_modulus_GPa": 45.3, "young_modulus_GPa": 105, "poisson_ratio": 0.16, "elastically_stable": true, "elastic_constants_GPa": {"C11": 109, "C12": 20.4, "C13": 23.9, "C33": 107, "C44": 48.1}, "density_g_per_cm3": 3.3, "hydrostatic_bulk_modulus_GPa": 51.4, "bulk_modulus_bounds_GPa": [51.4, 51.4], "shear_modulus_bounds_GPa": [45.2, 45.3], "universal_anisotropy_index": 0.01, "bulk_over_shear_modulus": 1.13, "young_moduli_along_x_y_z_GPa": [102, 102, 98.5], "linear_compressibilities_along_x_y_z_per_TPa": [6.52, 6.52, 6.42], "longitudinal_sound_speed_km_per_s": 5.82, "transverse_sound_speed_km_per_s": 3.71, "mean_sound_speed_km_per_s": 4.08, "debye_temperature_K": 427, "minimum_lattice_thermal_conductivity_W_per_m_K": 0.91}, "structure": {"cell": {"a": 7.312, "c": 4.473}, "sites": [["Ca", "3f", 0.4225, 0, 0], ["Mg", "3g", 0.7481, 0, 0.5], ["Ge", "1a", 0, 0, 0], ["Ge", "2d", "1/3", "2/3", 0.5]], "relaxed_in": "r²SCAN", "starting_structure": "a calculated one from the Open Quantum Materials Database"}, "ground_state": {"method": "r²SCAN", "program": "dft", "energy_above_hull_meV_per_atom": 13, "magnetic_order": "none"}, "notes_on_the_results": {"notes": ["The remaining notes are on the crystal's structure and ground state.", "The crystal lies 13 meV per atom above another structure of this formula, one from the Materials Project in space group Pnma.", "In r²SCAN, a gap as narrow as this crystal's is often half the real one, or less."]}, "run_times": {"this_property": ["r²SCAN relaxation in a fixed cell for the elastic constants, 4 runs (9 atoms, 1,500 k-points): from 20 s (3 steps) to 59 s (4 steps) on 16 vCPUs (Intel Xeon), summing to 2.6 min."]}}